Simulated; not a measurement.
{"formula": "CuAlCl4", "space_group": "P-42c", "property": "point defect", "of": {"defect": "Mg on Al's site"}, "method": {"name": "r²SCAN supercell at one k-point, searched from several starting structures in PBEsol, corrected for its size, and set against HSE06's band edges", "program": "VASP 6.6.1, with our DFT code for the band edges and the permittivity, and pydefect 0.10.1 for the correction", "known_error": "Twenty-four acceptors' levels were 0.26 eV from measured ones on average, and mostly too deep, and localised holes were up to 0.8 eV too deep; formation energies were 0.5 eV off for Schottky and Frenkel pairs, nearly all in halides, and a like calculation of neutral oxygen vacancies was 0.8 eV off."}, "notes": ["Charges from +1 to −1 were calculated, in a supercell of 48 atoms whose images lie 10.9 Å apart. There, at one mean-value k-point, away from Γ, VASP relaxed nine defect structures with PBEsol, and then, with r²SCAN, the best at each charge that the defect held. A relaxation stops, often at its first step in the second functional, once it is predicted to gain under 4 meV more in the first or 8 meV in the second, and that gain is counted. One that runs out of steps may have up to 50 meV left. The size correction (after Kumagai and Oba) uses a static permittivity of 4.1 to 5.4 by axis.", "The remaining notes are on the crystal's structure and ground state.", "r²SCAN puts Cu's and Ag's filled d levels too high, so such a compound's gap is typically 1 to 2 eV too narrow, and can close."], "caution": "Some of these results are doubtful; see the notes after them.", "structure": {"cell": {"a": 5.432, "c": 10.016}, "sites": [["Cu", "2e", 0, 0, 0], ["Al", "2b", 0.5, 0, 0.25], ["Cl", "8n", 0.2329, 0.2711, 0.6278]], "relaxed_in": "r²SCAN", "starting_structure": "a calculated one from the Materials Project"}, "values": {"host_band_gap_eV": 4.49, "stable_charges": [0, -1], "further_charges_may_be_stable": true, "transition_levels": [{"charges": "0/-1", "above_valence_band_eV": 1.44, "below_conduction_band_eV": 3.05, "kind": "hole localised at the defect"}], "formation_energy_with_fermi_level_at_valence_band_top_eV": {"0": 0.95, "-1": 2.39}, "formation_energy_with_fermi_level_in_mid_gap_eV": 0.14, "growth_for_these_energies": {"favours_the_defect": "most", "chemical_potentials_from_elements_at_0_K_eV": {"Mg": -4.09, "Al": -3.58}, "in_equilibrium_with": ["Cl₂ gas at 1000 K and 1 bar", "solid Cu₃Cl₄ from OQMD", "solid MgCl₂ from the Materials Project"]}, "unpaired_electrons": {"0": 1, "-1": 0}, "capture_of_a_carrier": {"charge_before": 0, "captures": "electron", "zero_phonon_line_eV": 3.05, "relaxation_energy_eV": 0.37, "mean_phonon_energy_meV": 43, "huang_rhys_factor": 8.6, "classical_barrier_to_nonradiative_capture_eV": 4.85, "emission_peak_if_radiative_eV": 2.68, "emission_width_at_300_K_eV": 0.36}}, "ground_state": {"method": "r²SCAN", "program": "our DFT code", "energy_above_hull_meV_per_atom": 0, "magnetic_order": "none"}, "notes_on_the_results": {"notes": ["Aligned by the mean electrostatic potential, HSE06's valence-band top lies 1.21 eV below r²SCAN's, and its conduction-band bottom 0.23 eV above r²SCAN's, whose gap is 3.05 eV with the supercell's settings. Unless it is said below, a deep level stays put while those edges move, so its depth changes by that edge's shift.", "At the level (0/−1) the hole is localised on a single Cu (one with 4 Cl neighbours). Its energy is taken from the orbital that it empties, in the distorted cell with that orbital filled, since r²SCAN would spread it out, and moves with the valence-band top from r²SCAN to HSE06. It isn't known whether the defect can turn positive, since no starting structure put a second hole into the first one's distortion.", "At a charge of −1, it has 4 Cl at 2.32 Å, where Al had 4 Cl at 2.16 Å. At a charge of 0 the defect has the localised hole. 86% of its orbital is on one Cu. The Cu's 4 bonds to Cl, of 2.24 to 2.39 Å, change by between −0.06 and +0.03 Å.", "At a charge of 0 the defect can capture an electron from the conduction-band bottom, which frees 3.05 eV. The atoms then move, by 3.0 amu^½ Å in mass-weighted distance, and give 0.37 eV to phonons, so the emission peaks at 2.68 eV. Of that relaxation, 0.18 eV is the correction for the cell's size, mostly for the ions' polarisation beyond it. The motion and its forces are only those within the cell. By the forces that set off that motion, the phonons' mean energy is 43 meV, and so the Huang–Rhys factor is 8.6. That makes the band 0.30 eV wide at half its height in the cold, and 0.36 eV at 300 K. The two states' parabolas cross 4.9 eV up, which is the classical barrier to capture without light. Any error in HSE06's gap passes into these energies. Stiff modes rule the phonons' mean energy, so the Huang–Rhys factor is a lower bound. The electron is taken from its band's edge, though by this method it first traps itself in this crystal, by 0.64 eV, which would lower the zero-phonon line by as much. In our tests in GaN, this method's emission peaks were 0.15 to 0.9 eV too low.", "These further numbers aren't settled. A state at a charge of +1 isn't counted, since this method can't put a further, loosely held hole on the same footing as the trapped first one. If it is counted, then by r²SCAN's own states, at +1, 0 and −1, without the trapped one, (+1/−1) lies 0.55 eV above the valence-band top. A carrier in a wide orbital is counted from its band edge there, and moves with it from r²SCAN to HSE06. The energy of so spread a hole depends on the cell. At its one k-point, the perfect crystal's highest filled level lies 0.05 eV below the valence-band top.", "By this method a hole also traps itself in the perfect crystal, by 0.26 eV, so no more than the rest of its depth binds it to the defect.", "Cl₂ is taken as no richer than at 1000 K and 1 bar, and all else is at 0 K. With the Fermi level less than 2.10 eV below the conduction-band bottom its energy is below zero, so it would form until it had pushed the Fermi level back.", "Only the nearest neighbours are listed, so longer bonds may be left out. HSE06 often makes so wide a gap too narrow, by a few tenths of an eV or, in the widest, by over 2 eV, so levels may lie further from one edge or both than is given, and one just inside the true gap may be missed. The edges' error also passes into the formation energies of charged states, and of those with a shallow or localised carrier."]}, "run_times": {"this_property": ["Our DFT code, r²SCAN single point (12 atoms, 36 k-points): 6 s on 4 vCPUs (Intel Xeon 6975P-C).", "Our DFT code, HSE06 single point with band energies (12 atoms, 18 k-points, bands at 1 k-point): 29 s on 16 vCPUs (AMD EPYC).", "Our DFT code, r²SCAN single point with band energies (12 atoms, 64 k-points, bands at 4 k-points): 13 s on 4 vCPUs (AMD EPYC).", "Our DFT code, r²SCAN DFPT Γ-point phonons, permittivity and Born charges with their ground state (12 atoms, 36 k-points, further k-points of its own for the field's response): 62 s on 4 vCPUs (Intel Xeon 6975P-C).", "pydefect, finite-size charge corrections, 13 runs: 2 to 5 s each on 4 vCPUs, summing to 39 s.", "Its runs, timed or not, include those on the perfect crystal, and any on an element, but not those behind its hull of competing phases."]}}